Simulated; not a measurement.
{"formula": "GdInO3", "space_group": "P6_3cm", "property": "core-level shift in X-ray photoemission", "of": {"line": "In 3d", "reference": "indium, in space group 139"}, "method": {"name": "r²SCAN without spin–orbit coupling, with a core electron taken out of one atom in a supercell of 90 atoms, and the valence electrons relaxed (ΔSCF). Our own script subtracts the reference crystal's result", "program": "VASP 6.6.1, with our DFT code and pydefect 0.10.1 for a charged supercell's images", "known_error": "Our only tests on magnets were ten lines of Fe, Co, Ni, NiO, Co₃Sn₂S₂, CuBi₂O₄ and VN (to which r²SCAN gives moments), of which divalent Cu's lay 1.5 eV below the measured one, and the others from 0.7 below to 0.4 above, while in ionic oxides without moments most lines were about 1 eV too high."}, "notes": ["The hole leaves the supercell charged. The screening part includes a correction of +0.40 eV for its periodic images, with the electrons' permittivity of 4.7 to 4.8 that our DFT code gives in PBEsol.", "Counted from the valence band's top, as the known error's measurements of such crystals are too, a shift tells as much of that top as of the atom's charge. Counted from the Fermi level, as most spectra are, the line would lie higher by up to that top's real distance from the conduction band. The top is r²SCAN's, whose error differs between kinds of state, so a small shift between two crystals with unlike tops may be the functional's.", "The f states of Gd are treated as ordinary bands, without spin–orbit coupling or a correction for their correlation. If they lie at the valence band's top, the energy, which is counted from there, is less sure than usual.", "A positive shift is a higher binding energy than the reference's. The initial-state part is from the level's depth in the ground state, and the screening part is positive where the hole is screened less well than in the reference. Satellites, vibrations and surfaces are left out.", "The level's depth is from the crystal's own cell, and the screening part from two runs of the supercell with the same settings, with the hole and without. There the hole's atom is a species of its own, and the others may have softer PAW files.", "The reference was calculated at its measured structure.", "The remaining notes are on the crystal's structure and ground state.", "The gap of an oxide of Zn, Cd, In or tetravalent Sn in r²SCAN is often half the real one.", "r²SCAN can choose the wrong magnetic order, or give one to a crystal that really has none."], "caution": "The crystal's structure or ground state is in some doubt; see the notes after the results.", "structure": {"cell": {"a": 6.358, "c": 12.344}, "sites": [["Gd", "2a", 0, 0, 0], ["Gd", "4b", "1/3", "2/3", 0.0363], ["In", "6c", 0.3335, 0, 0.2708], ["O", "2a", 0, 0, 0.3], ["O", "4b", "1/3", "2/3", 0.2452], ["O", "6c", 0.3065, 0, 0.101], ["O", "6c", 0.3611, 0, 0.4392]], "relaxed_in": "r²SCAN", "starting_structure": "a measured one from the Crystallography Open Database"}, "values": {"binding_energy_from_the_valence_band_top_eV": 442.67, "binding_energy_shift_eV": -1.23, "initial_state_part_eV": -2.85, "screening_part_eV": 1.62, "counted_from": "the valence band's top", "reference_counted_from": "the Fermi level"}, "ground_state": {"method": "r²SCAN", "program": "our DFT code", "energy_above_hull_meV_per_atom": 0, "magnetic_order": "ferrimagnetic", "kind_of_order_is_decided_in_this_method": false}, "notes_on_the_results": {"notes": ["The spins were started in the crystal's ferrimagnetic order. The reference, indium, is calculated with no moments allowed, so any shift includes what the moments themselves do.", "The remaining notes are on the crystal's structure and ground state.", "Learned potentials relaxed some other structures of this formula and put them higher, and DFT didn't calculate them, so one may still be lower.", "The magnetic order is undecided, since the lowest states are too close to rank with confidence.", "The gap depends on the order: in r²SCAN and on the same k-points, another state, with opposed spins and no net moment, has a gap that is 0.12 eV wider."]}, "run_times": {"this_property": ["Our DFT code, PBEsol DFPT permittivity and Born charges with their ground state (30 atoms, 75 k-points, 144-point k-mesh for the field's response in a reduced basis, spin-polarised): 8.4 min on 16 vCPUs (AMD EPYC).", "pydefect, image-charge correction: 2 s on 4 vCPUs (AMD EPYC).", "Its runs, timed or not, include those on its reference."]}}